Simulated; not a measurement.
{"formula": "CsNaV2O6", "space_group": "C2/c", "property": "spin–orbit splittings at the band edges", "method": {"name": "r²SCAN with spin–orbit coupling", "program": "dft", "known_error": "In our tests on 11 semiconductors with no atom heavier than tellurium, r²SCAN's split-off energies were typically 5% under the measured ones (in Carrier and Wei, arXiv:cond-mat/0403409), while its gaps are usually too narrow, and its spin splittings have had only one test against measurement (Sakano et al., arXiv:1205.3005)."}, "notes": ["The bands, and so the gap, were made self-consistent with spin–orbit coupling, with no atom moved.", "The crystal has an inversion, which with time reversal keeps every level twofold, so no band's spins are split.", "Coordinates of k are in the reciprocal axes of the conventional cell.", "The remaining notes are on the crystal's structure and ground state.", "In a chromate or an alkali metal's vanadate, the gap in r²SCAN can be too wide, as four were by 15 to 23% in our tests."], "structure": {"cell": {"a": 10.476, "b": 12.505, "c": 5.852, "beta": 103.45}, "sites": [["Cs", "4e", 0, 0.1115, 0.25], ["Na", "4e", 0, 0.7489, 0.25], ["V", "8f", 0.1946, 0.4247, 0.1747], ["O", "8f", 0.1072, 0.3166, 0.0979], ["O", "8f", 0.148, 0.1075, 0.7684], ["O", "8f", 0.1619, 0.4808, 0.4388]], "relaxed_in": "r²SCAN", "starting_structure": "a calculated one from the Alexandria database"}, "values": {"r²SCAN_gap_without_the_coupling_eV": 3.33, "r²SCAN_gap_with_the_coupling_eV": 3.33, "valence_top_at": "near k = (0.94, 0, −0.28)", "conduction_bottom_at": "zone-boundary point k = (0, 1, 0)", "valence_spin_splitting_meV": 0, "valence_spin_splitting_coefficient_α_eV_Å": 0, "conduction_spin_splitting_meV": 0, "conduction_spin_splitting_coefficient_α_eV_Å": 0}, "ground_state": {"method": "r²SCAN", "program": "dft", "energy_above_hull_meV_per_atom": 56, "magnetic_order": "none"}, "notes_on_the_results": {"notes": ["Without the coupling, neither edge is a threefold level that lies clear of the other bands, so no split-off energy is given."]}, "run_times": {"this_property": ["r²SCAN+SOC single point with band energies (20 atoms, 30 k-points, with a search for the band edges over many further k-points): 46 s on 16 vCPUs (Intel Xeon)."]}}